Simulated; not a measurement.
{"fragment": "H2O", "formula": "H2O", "covered_by": "(EtCp)*, 3 in the cell, or 1.6 a nm²", "abbreviations": {"EtCp": "ethylcyclopentadienyl, C7H9"}, "face": "Ir(211)", "about": "Part of a network of reactions for the thermal atomic layer deposition of Ir on itself. The slab was cut from the crystal at rev-vdW-DF2's lattice (a = 3.859 Å), and is 8.5 Å thick, with its lowest 50% of atoms held. It has (111) terraces three atoms wide, between (100) steps. In rev-vdW-DF2's tests of this slab with Cl, CO and an adatom, a finer k-mesh than the energies' moved an energy of adsorption by up to 0.008 eV (0.4%), a wider cell (where the site was the same) by 0.009 eV (0.5%), and more held layers by 0.02 eV (1.2%), where the percentages are of those energies' mean size.", "method": "Plane-wave PAW DFT in our DFT code. rev-vdW-DF2 made the structures and vibrations, from starts that learned potentials proposed, and r²SCAN+rVV10, optB88-vdW and RPBE are single points on those structures. optB88-vdW is close kin to rev-vdW-DF2, so their agreement shows little. RPBE has no dispersion, so it binds large fragments too weakly, to the slab and to each other. A star marks what is adsorbed. Energies are electronic, with no zero-point energy unless they say so. PET-MAD ran with D3 dispersion. The slab is Ir120, with its lowest 60 atoms held, in a cell of 1.82 nm² by 25 Å, with a dipole correction. Its k-mesh is 2×2 shifted for structures and 2×2 shifted for energies, which are extrapolated from a Gaussian smearing of 0.2 eV. Each energy had a search for lower electronic states. rev-vdW-DF2's also tested for a magnet, and the other methods have spin only where it found one. In a bond or a structure the slab's atoms are marked (s) and the layer's (l), and z is from the slab's highest atom under the layer alone. Atoms count as bonded within 1.22 times the sum of their covalent radii plus 0.1 Å, and hollows of different stacking aren't told apart. Wavenumbers are with the slab held still, so by the reduced mass the stretch of a bond to one of its atoms is too low, by up to about half where that atom is much the lighter. The layer is held still too, so the stretch of a heavy atom's bond to one of its light atoms can be several times too low. The layer's copies are spectators, and whatever the equation names is added to them. Every structure has that same count, which stay whole on the slab but are arranged anew, and its energy is taken against the layer alone, as its own search arranged it, which needn't be the lowest way. What is added can squeeze the spectators into the rest of a small cell, which can cost more than on a wide face at this coverage. Only a metal atom that is added, bare or in a complex, may bond to spectators, and not if one of its ligands is their like. Any other bond to one counts as another species, and so as another step. Whether such a layer would form, or last at a process's temperature, isn't tested here.", "the_layer_alone_in_rev-vdW-DF2": {"copies_by_their_bonds": {"C to 1 Ir (×5)": 2, "C to 1 Ir (×4)": 1}}, "known_errors": ["Against 9 binding energies of H, O and small molecules on Ru, Rh and Ir, derived from measurements, the mean absolute error was 0.33 eV (29% of the mean size) in rev-vdW-DF2, 0.49 (43%) in r²SCAN+rVV10, 0.33 (29%) in optB88-vdW and 0.29 (25%) in RPBE. In rev-vdW-DF2, all of them were too strong. RPBE's error is mostly that of NH₃ and two alkanes, which it binds too weakly or not at all. In rev-vdW-DF2, 7 differences between them of over 0.2 eV (0.61 on average) were 25% off, and 100% had the right sign. So rev-vdW-DF2 missed our pass mark (0.2 eV and 25%, with differences under 50% off and 85% right in sign). Trends between faces are barely tested. No measured case had a halogen, a precursor or a large ligand, or was on Mo or a compound.", "That check is of clean faces. Among spectators only two values were checked, water's binding among O on Ru and CO's barrier to burning among O on Rh (with 0.44 of a layer, against the measured 0.5), and the mean absolute error was 0.18 eV (20% of the mean size) in rev-vdW-DF2, 0.33 (37%) in r²SCAN+rVV10, 0.18 (21%) in optB88-vdW and 0.27 (30%) in RPBE. These are too few for a pass.", "A lower arrangement may exist. A fragment that is no step's reactant has seldom had such a start.", "Of 161 random states and tops on covered faces, a search twice as long from another seed found one lower by over 0.1 eV for 29 (18%), by 1.12 eV at most, and only a higher one for 25. It found one for 1 of the 2 that had none.", "In 14 random cases with no spin in the narrower cells, VASP's r²SCAN+rVV10 gave the saddles' heights over their two ends within 0.008 eV of this program's on average (1.0% of their mean size), and 0.04 eV at worst."], "search": "The learned potential PET-MAD relaxed 66 starts, and then 32 changes to the lowest. Another learned potential relaxed the lowest again. DFT relaxed 4 of the proposed structures.", "reaction": "H2O(g) → H2O*", "its_energy_eV": {"covered": {"rev-vdW-DF2": -0.63, "r²SCAN+rVV10": -0.79, "optB88-vdW": -0.63, "RPBE": -0.16, "range": "0.63 eV, 114% of their mean size (0.16 eV without RPBE)", "signs": "agree"}, "clean": {"rev-vdW-DF2": -0.72, "r²SCAN+rVV10": -0.9, "optB88-vdW": -0.71, "RPBE": -0.29}}, "rise_from_the_clean_face_eV": {"rev-vdW-DF2": 0.09, "r²SCAN+rVV10": 0.1, "optB88-vdW": 0.08, "RPBE": 0.13, "range": "0.05 eV, of values near zero (0.02 eV without RPBE)", "signs": "agree"}, "in_rev-vdW-DF2": {"bonded": "O to 1 Ir", "bonded_on_the_clean_face": "O to 1 Ir", "bonds_to_the_slab_Å": {"O1–Ir(s)": [2.31]}, "own_bonds_Å": {"O1–H2": 0.99, "O1–H3": 0.98}, "bader_charge_e": 0.05, "bader_charges_e": {"O1": -1.08, "H2": 0.57, "H3": 0.57}, "work_function_eV": {"the_layer_alone": 4.12, "with_it": 4.07}, "wavenumbers_cm-1": "77 97 211 222 590 659 1542 3343 3530", "to_the_nearest_spectators_Å": ["O1–H(l) 3.11", "H3–H(l) 3.57", "O1–H(l) 3.79"], "structure_Å": "O1 0.00 0.00 1.70; H2 0.82 -0.23 1.19; H3 -0.01 0.98 1.70; Ir(s) -1.46 -0.30 -0.06; H(l) 0.21 -2.99 2.53; H(l) 3.16 2.57 2.12; H(l) -3.65 -0.33 2.68"}, "notes": ["Some of the clean face's values are from a cell of another width."], "run_times": ["a search for a fragment's layers with the learned potential PET-MAD (280 atoms): 9,107 s on 16 vCPUs (Intel Xeon).", "anneals by molecular dynamics, and relaxations with a learned potential, and not DFT (168 atoms): 125 s on one shared H100.", "relaxations with a learned potential, and not DFT, 2 runs (168 to 171 atoms): 2 s each on one shared H100.", "rev-vdW-DF2 relaxation of a slab in our DFT code, 8 runs (168 to 171 atoms): 473 to 1,137 s each on 16 vCPUs (AMD EPYC, Intel Xeon).", "rev-vdW-DF2 single point on a slab in our DFT code, with a search for lower electronic states, 4 runs (168 to 171 atoms): 85 to 688 s each on 16 vCPUs (AMD EPYC, Intel Xeon).", "a search for a fragment's poses with the learned potential PET-MAD (123 atoms): 286 s on 16 vCPUs (AMD EPYC).", "a search for a fragment's poses among spectators with the learned potential PET-MAD (171 atoms): 884 s on 16 vCPUs (AMD EPYC).", "r²SCAN+rVV10 single point on a slab in our DFT code, with a search for lower electronic states, 2 runs (168 to 171 atoms): 273 to 577 s each on 16 vCPUs (AMD EPYC, Intel Xeon).", "optB88-vdW single point on a slab in our DFT code, with a search for lower electronic states, 2 runs (168 to 171 atoms): 201 to 319 s each on 16 vCPUs (Intel Xeon).", "RPBE single point on a slab in our DFT code, with a search for lower electronic states, 2 runs (168 to 171 atoms): 89 to 91 s each on 16 vCPUs (AMD EPYC, Intel Xeon).", "rev-vdW-DF2 force constants of an adsorbate by finite differences in our DFT code (171 atoms): 1,200 s on 16 vCPUs (Intel Xeon)."]}